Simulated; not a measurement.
{"formula": "C14H17NO2", "space_group": "P2_1", "property": "effective masses", "method": {"name": "r²SCAN+rVV10 without spin–orbit coupling or phonons, as the bare bands' conductivity masses, averaged over each edge's carriers at 300 K", "program": "The DFT code and BoltzTraP2 26.3.1"}, "notes": ["A carrier's mass is the harmonic mean over directions.", "The distance to the next band is the least at one k-point, among the states within 0.1 eV of the edge.", "A density-of-states mass gives the effective density of states at 300 K, and can lie under the conductivity mass where a band isn't parabolic.", "Coordinates of k are in the reciprocal axes of the conventional cell.", "The remaining notes are on the crystal's structure and ground state.", "In a crystal of molecules, the gap in r²SCAN+rVV10 was typically 35 to 45% narrower than by G₀W₀ in our tests."], "caution": "Some of these results are doubtful; see the notes after them.", "values": {"electron_mass_mₑ": 5.6, "electron_masses_by_direction_mₑ": {"along b": 2.8, "at 20° from a": 8.7, "at 20° from the normal to the ab plane": 19}, "electron_density_of_states_mass_mₑ": 4.6, "effective_density_of_conduction_states_at_300_K_per_cm3": 2.5e+20, "conduction_bottom_at": "zone-boundary point k = (0.5, 0, −0.5)", "distance_to_the_next_conduction_band_eV": 0.04, "hole_mass_mₑ": 5.8, "hole_masses_by_direction_mₑ": {"at 2° from c": 2.5, "along b": 12, "at 2° from the normal to the bc plane": 45}, "hole_density_of_states_mass_mₑ": 8.4, "effective_density_of_valence_states_at_300_K_per_cm3": 6.2e+20, "valence_top_at": "zone-boundary point k = (0, 0, 0.5)", "distance_to_the_next_valence_band_eV": 0.0}, "structure": {"cell": {"a": 7.61, "b": 7.831, "c": 9.927, "beta": 109.87}, "sites": [["C", "2a", -0.0007, 0, 0.3643], ["C", "2a", 0.0189, 0.5457, 0.7891], ["C", "2a", 0.0275, 0.8683, 0.785], ["C", "2a", 0.1458, 0.7055, 0.8222], ["C", "2a", 0.1748, 0.5731, 0.6169], ["C", "2a", 0.2014, 0.7056, 0.0854], ["C", "2a", 0.2774, 0.7126, 0.9757], ["C", "2a", 0.3137, 0.7161, 0.2282], ["C", "2a", 0.4196, 0.7903, 0.7521], ["C", "2a", 0.4181, 0.2432, 0.8454], ["C", "2a", 0.4411, 0.2331, 0.1045], ["C", "2a", 0.4709, 0.7295, 0.0103], ["C", "2a", 0.4943, 0.237, 0.7368], ["C", "2a", 0.5027, 0.7964, 0.6327], ["H", "2a", 0.009, 0.8633, 0.3877], ["H", "2a", 0.0519, 0.3827, 0.1425], ["H", "2a", 0.0699, 0.3641, 0.3248], ["H", "2a", 0.0514, 0.6901, 0.0577], ["H", "2a", 0.0879, 0.4434, 0.8627], ["H", "2a", 0.1159, 0.0709, 0.1993], ["H", "2a", 0.122, 0.0609, 0.4415], ["H", "2a", 0.1156, 0.9815, 0.7969], ["H", "2a", 0.2528, 0.7061, 0.3121], ["H", "2a", 0.2682, 0.2577, 0.8184], ["H", "2a", 0.3219, 0.3208, 0.0735], ["H", "2a", 0.3778, 0.9217, 0.7643], ["H", "2a", 0.3957, 0.8406, 0.5337], ["H", "2a", 0.3887, 0.1059, 0.1178], ["H", "2a", 0.3867, 0.3923, 0.3367], ["H", "2a", 0.4054, 0.2459, 0.6255], ["H", "2a", 0.4762, 0.5668, 0.5682], ["O", "2a", 0.2325, 0.5358, 0.5182], ["O", "2a", 0.4159, 0.1414, 0.3893], ["N", "2a", 0.2519, 0.6853, 0.7234]], "relaxed_in": "r²SCAN+rVV10", "starting_structure": "a measured one from the Crystallography Open Database"}, "ground_state": {"method": "r²SCAN+rVV10", "program": "dft", "energy_above_hull_meV_per_atom": 131, "magnetic_order": "none"}, "notes_on_the_results": {"notes": ["HSE06 puts the valence top at zone-boundary point k = (0.5, 0, −0.5), so the holes' masses may differ from these."], "on_the_method": {"known_error": "We have no test on crystals of molecules or on bands as narrow as its electrons' and holes', whose masses depend strongly on the functional, and whose real carriers often hop as small polarons."}}, "run_times": {"this_property": ["r²SCAN+rVV10 single point with band energies, 5 runs (68 atoms, 3×3×3 k-mesh): from 18 s (bands at 35 k-points) to 2.2 min (bands at 320 k-points) on 16 vCPUs, summing to 7.7 min.", "BoltzTraP2, band interpolation and Boltzmann transport (68 atoms, 10 bands, 486 irreducible k-points): 4 s on 4 vCPUs (AMD EPYC).", "Together these used 2.0 vCPU-hours."]}}